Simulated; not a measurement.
{"formula": "VSb3(PO4)6", "space_group": "R3", "property": "relaxed structure and formation energy", "method": {"name": "r²SCAN+U (U = 1 eV on V)", "program": "dft", "known_error": "On oxides and halides with a U in our tests, it missed measured formation enthalpies by 0.03 eV per atom and volumes by 1% on average. Its competing phases and elements may have used any of our builds. Put on one zero, their energies agreed within 0.13 meV per atom in nine of ten, but about one magnetic run in fifty ended in another state."}, "notes": ["The values with spin–orbit coupling rest on a further run, with no atom moved and the spins started along c. All the others leave it out.", "The hull is built from a list of measured and predicted phases of these elements, in the same method. Most of those were relaxed by a learned potential and then loosely by DFT, which in a few left the potential's cell as it was.", "The energies of the metals with a U, and of O₂, F₂ and Cl₂, each have a shift that is fitted to measured formation enthalpies.", "A label such as Sb1 counts that element's sites, in the structure's order.", "The formation energy is relative to V's fitted energy, rhombohedral Sb, black P (measured enthalpies usually start from red P or else from white P, which lies higher) and O₂'s fitted energy.", "In our tests on oxides, the gap in r²SCAN with a U missed measured ones by 0.5 eV on average, and was about as often too wide as too narrow.", "r²SCAN+U can choose the wrong magnetic order, or give one to a crystal that really has none."], "caution": "Some of these results are doubtful; see the notes after them.", "values": {"formation_energy_eV_per_atom": -2.223, "energy_above_hull_meV_per_atom": 0, "band_gap_eV": 1.7, "gap_is_direct": false, "least_direct_gap_eV": 1.71, "density_g_per_cm3": 3.68, "volume_Å3_per_atom": 13.1, "magnetic_order": "ferromagnetic", "kind_of_order_is_decided_in_this_method": false, "net_moment_μB_per_formula_unit": 2.0, "formation_energy_with_spin_orbit_eV_per_atom": -2.219, "band_gap_with_spin_orbit_eV": 1.7, "dimensions_of_bonding": 3, "is_polar": true, "nearest_neighbours_Å": {"P–O": 1.49, "Sb–O": 1.95, "V–O": 1.99}, "neighbours": {"V": "6 O (3 at 1.99 and 3 at 2.00 Å) [VO₆ octahedron]", "Sb1, Sb2 and Sb3": "6 O at 1.95 to 1.97 Å [SbO₆ octahedron, angles 85 to 97°]", "P1 and P2": "4 O at 1.49 to 1.56 Å", "O1, O2, O4, O5, O7 and O8": "1 P at 1.54 to 1.56 Å and 1 Sb at 1.95 to 1.97 Å (P–O–Sb 136 to 153°)", "O3 and O6": "1 P at 1.49 Å and 1 V at 1.99 to 2.00 Å (P–O–V 139 to 143°)"}, "lowest_mixture_of_other_formulas": [{"formula": "SbO(PO4)", "space_group": "C2/c", "share_of_atoms": 0.618, "formation_energy_eV_per_atom": -2.045, "structure_is_from": "the Materials Project"}, {"formula": "VP3O9", "space_group": "Cc", "share_of_atoms": 0.382, "formation_energy_eV_per_atom": -2.471, "structure_is_from": "the Materials Project"}], "energy_above_that_mixture_meV_per_atom": -15}, "structure": {"cell": {"a": 8.324, "c": 22.268}, "sites": [["V", "3a", 0, 0, 0.0041], ["Sb", "3a", 0, 0, 0.2146], ["Sb", "3a", 0, 0, 0.5002], ["Sb", "3a", 0, 0, 0.7094], ["P", "9b", 0.0026, 0.2859, 0.106], ["P", "9b", -0.0022, 0.713, 0.6087], ["O", "9b", 0.0808, 0.219, 0.7601], ["O", "9b", -0.0071, 0.8013, 0.5483], ["O", "9b", 0.081, 0.22, 0.058], ["O", "9b", -0.0236, 0.806, 0.2692], ["O", "9b", 0.1444, 0.4598, 0.8338], ["O", "9b", 0.1899, 0.7536, 0.6224], ["O", "9b", 0.1996, 0.7539, 0.3251], ["O", "9b", 0.1299, 0.497, 0.1152]], "relaxed_in": "r²SCAN+U (U = 1 eV on V)", "before_relaxation": {"source": "a calculated one from the Materials Project", "space_group": "R3", "cell": {"a": 8.663, "c": 22.117}, "sites": [["V", "3a", 0, 0, 0], ["Sb", "3a", 0, 0, 0.2139], ["Sb", "3a", 0, 0, 0.5014], ["Sb", "3a", 0, 0, 0.7149], ["P", "9b", 0, 0.2865, 0.1069], ["P", "9b", 0.0004, 0.7111, 0.6081], ["O", "9b", 0.0257, 0.1909, 0.7705], ["O", "9b", 0.0276, 0.8246, 0.5503], ["O", "9b", 0.0286, 0.2028, 0.0517], ["O", "9b", 0.0343, 0.84, 0.2692], ["O", "9b", 0.156, 0.4565, 0.8332], ["O", "9b", 0.1642, 0.6947, 0.6141], ["O", "9b", 0.1649, 0.7056, 0.3315], ["O", "9b", 0.1671, 0.4751, 0.1139]]}}, "notes_on_the_results": {"notes": ["DFT reaches this structure both by itself and after a learned potential has taken the relaxation's first steps. No distortion of lower symmetry was looked for, except any that an order of spins or orbitals brings, so the crystal may be unstable against one.", "The crystal's relaxation moved far from the starting structure.", "Through its 6 O, V shares corners with 6 P. Through its 6 O, each Sb shares corners with 6 P. Through its 4 O, each P shares corners with 1 V and 3 Sb.", "The magnetic order is undecided, since the lowest states are too close to rank with confidence. The spins lie 8.3 Å or more apart and hardly couple, so they would be paramagnetic at all but the lowest temperatures.", "Occupations of the d shells' natural orbitals, out of 1 for each spin, with U = 1 eV on V: V, majority 0.99 × 2, 0.21 × 2, 0.12 and minority 0.19 × 2, 0.09, 0.06 × 2.", "The electrons with a U may settle in several states, and this is the lowest that a search found in this cell.", "The band gap is indirect, from the zone-boundary point k = (0.5, 0, 0.5) to Γ. Both edges of the gap belong to the majority spin. The least direct gap within one spin lies at Γ. Here k is in the reciprocal axes of the conventional cell."]}, "run_times": {"relaxation_and_ground_state": ["The learned potential PET-OMat, first guess at the structure, which DFT may not use (34 atoms): 21 s on 4 vCPUs (AMD EPYC).", "r²SCAN+U single point, 13 runs (spin-polarised): from 11 s (34 atoms, 25 k-points, light settings) to 2.7 min (68 atoms, 54 k-points) on 16 vCPUs (AMD EPYC), summing to 7.6 min.", "r²SCAN+U single point, 3 runs (34 atoms, light settings): from 13 s (25 k-points) to 25 s (16 k-points, spin-polarised) on 4 vCPUs (AMD EPYC), summing to 59 s.", "r²SCAN+U search for the lowest filling of the orbitals, 3 runs (34 atoms, 9 k-points, spin-polarised, light settings): 26 s to 7.2 min each on 4 vCPUs (AMD EPYC), summing to 9.2 min.", "r²SCAN+U relaxation, 2 runs (34 atoms, spin-polarised): 40 s (50 k-points, 7 steps) and 2.2 min (25 k-points, 13 steps) on 16 vCPUs (AMD EPYC).", "r²SCAN+U single point (34 atoms, 25 k-points, spin-polarised): 24 s on 16 vCPUs (AMD EPYC).", "r²SCAN+U single point with band energies, 3 runs (34 atoms, spin-polarised): from 20 s (16 k-points, bands at 15 k-points) to 61 s (108 k-points, bands at 45 k-points) on 16 vCPUs (AMD EPYC), summing to 2.2 min.", "r²SCAN+U+SOC single point with band energies (34 atoms, 16 k-points, bands at 15 k-points): 43 s on 16 vCPUs (AMD EPYC).", "Together these used 4.4 vCPU-hours."]}}